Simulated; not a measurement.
{"formula": "LiAuSe", "space_group": "Fddd", "property": "Mössbauer parameters", "of": {"nucleus": "197Au"}, "method": {"name": "r²SCAN", "program": "dft", "known_error": "Those of linear gold(I) were 11 to 38% too small, and those of square-planar gold(III) up to 1.9 mm/s off, most of all where the measured one is near zero."}, "notes": ["Spin–orbit coupling is left out, which can move the gradients at and beside Au. In our tests it moved some heavy elements' by next to nothing, and Bi's in Bi₂Se₃ by over half.", "The remaining notes are on the crystal's structure and ground state.", "The gap in r²SCAN is typically 20 to 30% too narrow, by our tests.", "With spin–orbit coupling a gap in r²SCAN is usually too narrow, so it needn't be nearer the real one than the gap without."], "values": {"sites": {"Au": {"isomer_shift_mm_per_s": null, "quadrupole_splitting_mm_per_s": -4.71, "Vzz_1e21_V_per_m2": -44.1, "asymmetry": 0.2, "Vzz_axis": "towards a neighbouring Se"}}}, "structure": {"origin_choice": 2, "cell": {"a": 9.355, "b": 9.471, "c": 11.672}, "sites": [["Li", "16g", 0.125, 0.125, 0.4684], ["Au", "16c", 0, 0, 0], ["Se", "16e", 0.4152, 0.125, 0.125]], "relaxed_in": "r²SCAN", "starting_structure": "a calculated one, made by putting other elements into a structure from the Materials Project or the Crystallography Open Database and relaxing it with the learned potential PET-OMat"}, "ground_state": {"method": "r²SCAN", "program": "dft", "energy_above_hull_meV_per_atom": 14, "magnetic_order": "none"}, "notes_on_the_results": {"notes": ["The parameters are for atoms at rest. Velocities are for the γ ray of 77.3 keV. The splitting has the sign of eQVzz, for the ground level's tabulated quadrupole moment Q of +547 mb (Stone, IAEA, INDC(NDS)-0833, 2021).", "At Au the isomer shift comes out as +1.93 mm/s.", "By Löwdin's projections in the DFT code, Au's d orbitals hold 9.74 electrons, and dxy + dx²−y² − (dxz + dyz)/2 − dz² is +0.20, with z along the axis of Vzz. These counts move charge from anions to cations, so they compare only between sites with like neighbours, and to about 0.03 electron. A positive imbalance makes Vzz more positive, but uneven p orbitals, which aren't counted, often outweigh it.", "The isomer shift is against a source in Pt, from the density at the nucleus by a straight line that is fitted to the measured shifts of 12 sites. It misses those by nearly a fifth of their range, so the shift isn't given as a value."]}, "run_times": {"this_property": ["r²SCAN single point with electric field gradients (12 atoms, 144 k-points): 26 s on 4 vCPUs (Intel Xeon).", "r²SCAN single point (12 atoms, 144 k-points): 40 s on 4 vCPUs (Intel Xeon).", "Together these used 4.4 vCPU-minutes."]}}